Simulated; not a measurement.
{"material": "amorphous Ge₁₆Te₆₃Se₂₁", "nominal_atomic_percent": {"Ge": 16.0, "Se": 21.0, "Te": 63.0}, "how_its_cells_were_made": "A learned potential (a NEP) cooled 6 melts of about 100 atoms (starting temperature 1200 K) at 0.7 K/ps, under 0.3 GPa, and another, PET-MAD, annealed them. VASP, in r²SCAN+rVV10 without spin, then relaxed each glass's atoms and volume at 0 K. The melts were cooled under a load, which was chosen to bring six trial glasses near their measured densities. So fast a quench leaves more disorder than a real glass has, and the composition may really crystallise or unmix.", "cell": "Number 2 of 6. One cell's values scatter about the glass's.", "atoms_in_the_cell": {"Ge": 16, "Se": 21, "Te": 63}, "structure": {"method": "A learned potential's quench, last relaxed in r²SCAN+rVV10 by our DFT code.", "cubic_cell_side_angstrom": 15.14, "positions_angstrom": {"Ge": [[7.94, 5.67, 12.92], [0.97, 4.77, 6.63], [13.06, 6.06, 4.9], [13.34, 12.44, 10.37], [2.33, 4.4, 14.61], [8.23, 6.18, 0.94], [5.06, 2.27, 14.18], [11.74, 0.66, 5.08], [1.94, 0.74, 13.64], [0.43, 6.26, 9.78], [8.91, 15.02, 4.12], [1.18, 12.39, 12.69], [4.03, 11.61, 0.24], [10.06, 8.32, 5.46], [0.55, 0.02, 10.49], [14.29, 14.4, 7.25]], "Se": [[10.96, 13.8, 4.04], [7.39, 5.33, 2.98], [9.45, 4.67, 14.74], [1.03, 1.94, 11.79], [9.67, 7.97, 1.64], [2.64, 10.76, 13.58], [0.74, 13.98, 14.4], [6.5, 6.73, 14.62], [13.76, 4.88, 6.82], [14.5, 11.05, 11.98], [13.49, 14.65, 11.2], [7.35, 2.32, 13.59], [4.23, 0.19, 13.31], [3.98, 4.0, 12.95], [14.2, 12.18, 8.14], [2.21, 13.48, 10.86], [1.55, 4.33, 8.89], [0.78, 0.7, 8.26], [14.0, 5.02, 2.98], [9.83, 2.05, 4.68], [12.12, 0.24, 7.42]], "Te": [[1.33, 11.23, 5.03], [7.56, 14.66, 1.94], [7.07, 0.79, 11.42], [7.54, 8.83, 4.92], [3.22, 0.83, 5.26], [6.49, 13.17, 9.86], [5.73, 2.02, 5.61], [13.08, 9.07, 9.36], [4.34, 9.41, 1.67], [8.68, 4.15, 10.4], [12.64, 14.43, 0.23], [15.09, 14.31, 4.74], [11.71, 8.0, 0.02], [13.9, 1.64, 4.12], [1.59, 2.17, 0.63], [10.57, 3.1, 8.64], [3.24, 13.6, 1.78], [3.35, 5.59, 1.55], [7.13, 11.04, 8.14], [11.44, 2.17, 13.19], [10.14, 0.56, 15.14], [0.25, 5.52, 13.52], [7.79, 9.83, 12.45], [4.77, 2.46, 1.66], [4.38, 4.75, 5.32], [10.81, 11.82, 10.37], [4.11, 11.17, 5.5], [13.71, 8.62, 5.01], [6.66, 5.91, 6.71], [7.97, 10.33, 0.69], [12.25, 11.88, 0.97], [0.13, 8.24, 2.39], [3.67, 8.23, 8.19], [9.28, 12.16, 6.76], [13.27, 3.27, 15.05], [10.11, 13.31, 12.59], [9.75, 0.43, 10.97], [11.41, 9.91, 3.91], [11.75, 5.0, 1.48], [9.27, 6.74, 9.34], [1.85, 3.17, 4.66], [6.42, 12.32, 14.55], [4.64, 14.72, 8.48], [10.54, 9.28, 7.9], [12.86, 3.14, 10.21], [13.05, 5.91, 10.51], [8.45, 11.06, 3.42], [5.37, 13.3, 3.5], [2.97, 12.0, 7.87], [7.45, 2.84, 2.31], [2.31, 7.97, 0.41], [7.52, 14.25, 6.16], [0.41, 8.44, 8.31], [11.38, 10.39, 13.85], [4.37, 10.14, 10.18], [10.5, 5.79, 5.0], [0.56, 10.95, 2.41], [2.23, 6.78, 5.53], [9.69, 7.81, 11.88], [5.17, 6.09, 9.0], [6.15, 2.01, 8.4], [5.4, 8.5, 12.21], [1.83, 7.11, 11.83]]}}, "density": {"method": "The volume that VASP's r²SCAN+rVV10 gave after the learned potential's quench.", "known_error": "It was about 4% under the measured density in 32 chalcogenide glasses and films.", "g_per_cm3": 5.2}, "thermal_conductivity": {"method": "Calculated by the harmonic theory of Allen and Feldman, in r²SCAN+rVV10 without spin, by our plane-wave PAW DFT code. That relaxed the cell's atoms again at its volume, to 0.003 eV/Å, and found its force constants by perturbation theory, at 300 eV and Γ. They were interpolated to 4×4×4 wavevectors, with the long-ranged forces of the Born charges. A mode's diffusivity sums its couplings to the others by the heat flux, and we gave that sum's delta function a Gaussian's standard deviation of 0.28 meV, which is four spacings of the lower half of the modes. The modes have Bose–Einstein statistics, and the structure is frozen at every temperature. Anharmonicity, the long free paths of sound waves, any electrons' heat and a film's interfaces are left out.", "known_error": "It usually reads low, and it failed its check on changes. For about 35 chalcogenide glasses and films at room temperature, it gave a median of about 0.75 of the measured value, and 0.6 to 1.15 for eight in ten. Most bulk selenides read about 0.7, as did Ge₂Sb₂Te₅, the best-measured film, while one laboratory's films and two Te-rich glasses mostly read high. It followed the changes among bulk Ge–Ga–Se glasses, but among like tellurides it did worse than assuming none. Other temperatures are unchecked, and many such glasses soften or crystallise below 600 K.", "cautions": ["Some of these results are doubtful; see the notes after them."], "at_300_k_w_per_m_k": 0.126, "along_x_y_and_z_at_300_k_w_per_m_k": [0.133, 0.13, 0.114], "by_temperature_w_per_m_k": {"100 K": 0.119, "150 K": 0.123, "200 K": 0.125, "250 K": 0.125, "300 K": 0.126, "400 K": 0.126, "500 K": 0.126, "600 K": 0.126}, "notes_on_the_results": {"cautions": ["In this cell, some interpolated modes away from Γ are imaginary, and are left out."]}}, "dielectric_response": {"method": "Perturbation theory in r²SCAN+rVV10 by our DFT code, on one shifted k-point, with the ions' part from the harmonic modes at Γ. One soft mode can dominate that part in a cell.", "known_error": "These weren't checked against measurements, and defect levels in a quenched cell's gap can inflate them. In 99 chalcogenide cells the electronic constant was a median 6% above that of a method in VASP, and the static one 9%. In this cell, the program warned that the k-points may be too few for this response.", "electronic_dielectric_constant": 13.5, "static_dielectric_constant": 24.5, "mean_born_charges_e": {"Ge": 2.43, "Se": -1.7, "Te": -0.05}}, "run_times": ["r²SCAN+rVV10 relaxation, perturbation theory with a field and Allen–Feldman sums in our DFT code (100 atoms): 3,629 s on 16 vCPUs (AMD EPYC)."]}